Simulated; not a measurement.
{"formula": "CuSbBO5", "space_group": "C2/c", "property": "Mössbauer parameters", "of": {"nucleus": "121Sb"}, "method": {"name": "r²SCAN", "program": "dft", "known_error": "In our tests its isomer shifts missed 16 measured ones by 0.5 mm/s on average, and its quadrupole couplings missed 83 measured ones of various elements, three of them Sb's, by 10% in the median."}, "notes": ["The parameters are for atoms at rest. Velocities are for the γ ray of 37.13 keV. They are calculated without the U, on the structure and in the magnetic order that r²SCAN+U gave. The coupling is eQVzz, for the ground level's tabulated quadrupole moment Q of −543 mb (Stone, IAEA, INDC(NDS)-0833, 2021).", "The hyperfine field rests on the calculated magnetic order, leaves out its orbital and dipolar parts, and isn't given as a value. At Sb in Pd₂MnSb it was 15% too large (Phys. Rev. C 13, OSTI 7362589).", "The isomer shift is against InSb, from the density at the nucleus by a straight line that is fitted to the measured shifts of 16 sites. In our tests that line put InSb itself at +0.47 mm/s, and not at zero. How well it ranks similar crystals hasn't been tested.", "Spin–orbit coupling is left out, which can move the gradients at and beside Sb. In our tests it moved some heavy elements' by next to nothing, and Bi's in Bi₂Se₃ by over half.", "The gradients are those of the magnetic state, whose order, uneven filling of the orbitals or slight distortion can give a site a gradient or an asymmetry that the structure's symmetry forbids.", "The remaining notes are on the crystal's structure and ground state.", "In our tests on ten oxides and oxychlorides of divalent Cu, the gap in r²SCAN with a U missed measured ones by 0.4 eV on average, and was from 1.0 too narrow to 0.4 too wide.", "r²SCAN+U can choose the wrong magnetic order, or give one to a crystal that really has none."], "caution": "The crystal's structure or ground state is in some doubt; see the notes after the results.", "values": {"sites": {"Sb": {"isomer_shift_mm_per_s": 8.65, "quadrupole_coupling_mm_per_s": 3.62, "Vzz_1e21_V_per_m2": -8.25, "asymmetry": 0.77, "Vzz_axis": "at 15° to its shortest bond (to O)", "contact_hyperfine_field_T": null}}}, "structure": {"cell": {"a": 6.728, "b": 7.822, "c": 7.12, "beta": 117.42}, "sites": [["Cu", "4e", 0, 0.3534, 0.25], ["Sb", "4a", 0, 0, 0], ["B", "4e", 0, 0.6778, 0.25], ["O", "4e", 0, 0.1075, 0.25], ["O", "8f", 0.0876, 0.2238, 0.6328], ["O", "8f", 0.1736, 0.4514, 0.8923]], "relaxed_in": "r²SCAN+U (U = 3 eV on Cu)", "starting_structure": "a calculated one from the Alexandria database"}, "ground_state": {"method": "r²SCAN+U", "program": "dft", "energy_above_hull_meV_per_atom": 95, "magnetic_order": "antiferromagnetic"}, "notes_on_the_results": {"notes": ["At Sb the calculation gives a contact hyperfine field of zero.", "By Löwdin's projections, Sb's valence shell holds 0.96 s and 1.74 p electrons, of which the p orbital along the axis of Vzz holds 0.58 electrons, and the two across it 0.58 each on average. These counts move charge from anions to cations, so they compare only between sites with like neighbours, and to about 0.03 electron. In our tests an imbalance of under 0.2 electron followed the gradient poorly. In a few test crystals an s electron was worth about −19 mm/s of shift, and a p electron +1.", "The remaining notes are on the crystal's structure and ground state.", "The electrons with a U may settle in several states, and this is the lowest that a search found in this cell."]}, "run_times": {"this_property": ["r²SCAN single point (16 atoms, 63 k-points, spin-polarised): 34 s on 4 vCPUs (AMD EPYC).", "r²SCAN single point, 2 runs (16 atoms, 256 k-points, spin-polarised): 41 to 49 s each on 16 vCPUs (AMD EPYC).", "r²SCAN single point with electric field gradients (16 atoms, 256 k-points, spin-polarised): 28 s on 16 vCPUs (AMD EPYC).", "Together these used 34 vCPU-minutes."]}}